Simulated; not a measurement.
{"formula": "CaGdCuSe2S", "space_group": "Cmcm", "property": "effective masses", "method": {"name": "r²SCAN without spin–orbit coupling or phonons, as the bare bands' conductivity masses, averaged over each edge's carriers at 300 K", "program": "The DFT code and BoltzTraP2 26.3.1", "known_error": "We have no test on magnets, whose masses depend strongly on the functional."}, "notes": ["A carrier's mass is the harmonic mean over directions.", "The distance to the next band is the least at one k-point, among the states within 0.1 eV of the edge.", "Spin–orbit coupling on its heavy atoms can change the masses markedly.", "The moments are held in their order, which a real crystal may have lost at 300 K. Another order, even of nearly the same energy, can halve or double a heavy mass.", "Coordinates of k are in the reciprocal axes of the conventional cell.", "The remaining notes are on the crystal's structure and ground state.", "The gap in r²SCAN is typically 20 to 30% too narrow, by our tests.", "r²SCAN can choose the wrong magnetic order, or give one to a crystal that really has none."], "caution": "The crystal's structure or ground state is in some doubt; see the notes after the results.", "values": {"electron_mass_mₑ": 0.71, "electron_masses_by_direction_mₑ": {"along a": 0.34, "along b": 1.1, "along c": 2.6}, "electron_density_of_states_mass_mₑ": 0.98, "effective_density_of_conduction_states_at_300_K_per_cm3": 2.4e+19, "conduction_bottom_at": "zone-boundary point k = (0, 1, 0)", "distance_to_the_next_conduction_band_of_its_spin_eV": 0.45, "hole_mass_mₑ": 1.1, "hole_masses_by_direction_mₑ": {"along a": 0.94, "along c": 1.1, "along b": 1.4}, "hole_density_of_states_mass_mₑ": 1.1, "effective_density_of_valence_states_at_300_K_per_cm3": 3e+19, "valence_top_at": "Γ", "distance_to_the_next_valence_band_of_its_spin_eV": 0.0}, "structure": {"cell": {"a": 3.972, "b": 12.999, "c": 10.421}, "sites": [["Ca", "4c", 0, 0.2578, 0.25], ["Gd", "4a", 0, 0, 0], ["Cu", "4c", 0, 0.5211, 0.25], ["Se", "8f", 0, 0.3537, 0.5746], ["S", "4c", 0, 0.9199, 0.25]], "relaxed_in": "r²SCAN", "starting_structure": "a calculated one from the Open Quantum Materials Database"}, "ground_state": {"method": "r²SCAN", "program": "dft", "energy_above_hull_meV_per_atom": 8, "magnetic_order": "antiferromagnetic", "kind_of_order_is_decided_in_this_method": false}, "notes_on_the_results": {"notes": ["The remaining notes are on the crystal's structure and ground state.", "The magnetic order is undecided, since the lowest states are too close to rank with confidence.", "The gap depends on the order: in r²SCAN and on the same k-points, another state, with a net moment of 7.0 μB per formula unit, has a gap that is 0.23 eV narrower."]}, "run_times": {"this_property": ["r²SCAN single point with band energies, 6 runs (12 atoms, 180 k-points, spin-polarised): from 51 s (bands at 320 k-points) to 81 s (bands at 210 k-points) on 16 vCPUs, summing to 6.2 min.", "BoltzTraP2, band interpolation and Boltzmann transport (12 atoms, 10 bands, 579 irreducible k-points): 32 s on 4 vCPUs (AMD EPYC).", "Together these used 1.7 vCPU-hours."]}}